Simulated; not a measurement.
{"formula": "LaS", "space_group": "Fm-3m", "property": "the elastic constants, and the bulk, shear and Young's moduli, in a hybrid", "method": {"name": "small strains in a hybrid, starting from the crystal as relaxed in HSEsol", "program": "dft", "run_in": "HSEsol", "as_run": ["The DFT code strained the relaxed crystal in HSEsol. Its stresses are corrected for a coarse k-mesh by runs of r²SCAN. r²SCAN has next to no gap there, so that correction is rough."], "in_general": "The crystal is strained slightly along each independent direction, in the hybrid that relaxed it and its own magnetic order. Each cell's atoms are relaxed on a coarse k-mesh, and r²SCAN's change of stress on a fine one corrects for that, except in a magnetic or correlated insulator, or where a strain nearly closes r²SCAN's gap. The moduli are Hill's means at 0 K. The DFT code relaxes the crystal and each strained cell's atoms, and gives the stresses. Our own scripts combine them and fit the constants."}, "caution": "Some of these results are doubtful; see the notes after them.", "values": {"bulk_modulus_in_GPa": 94, "shear_modulus_in_GPa": 44, "Young's_modulus_in_GPa": 114}, "structure": {"cell": {"a": 5.812}, "sites": [["La", "4a", 0, 0, 0], ["S", "4b", 0.5, 0.5, 0.5]], "relaxed_in": "HSEsol", "starting_structure": "a measured one from the Crystallography Open Database"}, "notes_on_the_results": {"notes": ["The DFT code strained the relaxed crystal in HSEsol. Its stresses are corrected for a coarse k-mesh by runs of r²SCAN. r²SCAN has next to no gap there, so that correction is rough.", "Elastic constants in GPa (atoms relaxed under strains of about 2%): C₁₁ = 225, C₁₂ = 27.9, C₄₄ = 23.6.", "A polycrystal, by Hill's mean: bulk modulus 93.7 GPa, shear modulus 43.8 GPa, Young's modulus 114 GPa, Poisson's ratio 0.30. The crystal is so anisotropic that the mean is only a rough guide, since Reuss's and Voigt's bounds put the shear modulus between 34.0 and 53.6 GPa.", "With 1,331 k-points on the coarse mesh in place of 1,024, the bulk and shear moduli are 93.7 and 44.3 GPa, and single strains' stiffnesses move by up to 2%.", "Held at the hybrid's lattice and not its own, and with its atoms relaxed, r²SCAN gives a bulk modulus of 100 GPa and a shear modulus of 44.1 GPa."], "on_the_method": {"caveats": ["With 1,331 k-points on the coarse mesh in place of 1,024, the bulk and shear moduli are 93.7 and 44.3 GPa, and single strains' stiffnesses move by up to 2%."]}}, "run_times": {"this_calculation": ["r²SCAN relaxation in a fixed cell for the elastic constants (2 atoms, 20×20×20 k-mesh, 1 step): 4 s on 4 vCPUs (AMD EPYC).", "r²SCAN relaxation in a fixed cell for the elastic constants, 2 runs (2 atoms, 20×20×20 k-mesh, 1 step): 6 to 9 s each on 16 vCPUs (AMD EPYC).", "HSEsol relaxation in a fixed cell for the elastic constants, 2 runs (2 atoms, 1,024 k-points, 1 step): 38 to 47 s each on 16 vCPUs (AMD EPYC).", "r²SCAN single point for the elastic constants, 6 runs (2 atoms): from 3 s (1,024 k-points) to 23 s (20×20×20 k-mesh) on 4 vCPUs, summing to 58 s.", "HSEsol single point for the elastic constants, 2 runs (2 atoms, 11×11×11 k-mesh): 84 s to 1.9 min each on 16 vCPUs (Intel Xeon).", "Together these used 84 vCPU-minutes."]}}